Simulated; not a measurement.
{"formula": "TlPb2BrF4", "space_group": "P4/mmm", "property": "relaxed structure and formation energy", "method": {"name": "r²SCAN", "program": "dft", "known_error": "On oxides and halides in our tests, it missed measured formation enthalpies by 0.07 eV per atom and volumes by 1% on average. Its competing phases and elements may have used any of our builds. Put on one zero, their energies agreed within 0.13 meV per atom in nine of ten, but about one magnetic run in fifty ended in another state."}, "notes": ["A learned potential took the relaxation's first steps, and DFT finished it. No distortion of lower symmetry was looked for, except any that an order of spins or orbitals brings, so the crystal may be unstable against one.", "The values with spin–orbit coupling rest on a further run, with no atom moved. All the others leave it out. In our tests on four compounds of Pb, formation energies lay 0.12 eV per atom below measured enthalpies on average without the coupling, and 0.03 below with it.", "The hull is built from a list of measured and predicted phases of these elements, in the same method. Most of those were relaxed by a learned potential and then loosely by DFT, which in a few left the potential's cell as it was.", "Without spin–orbit coupling, which lowers free atoms of Tl, Pb, Bi and Po, the cohesive energy is too high.", "The formation energy is relative to hcp Tl, fcc Pb, solid Br₂ and F₂ molecules.", "Our list of phases has no other structure of this formula, so none was compared.", "Without spin–orbit coupling, the gap in r²SCAN of a halide of Tl or Pb is typically about 10% too narrow.", "With spin–orbit coupling a gap in r²SCAN is usually too narrow, so it needn't be nearer the real one than the gap without."], "values": {"formation_energy_eV_per_atom": -2.114, "energy_above_hull_meV_per_atom": 48, "cohesive_energy_eV_per_atom": 3.68, "band_gap_eV": 3.28, "gap_is_direct": false, "least_direct_gap_eV": 3.35, "density_g_per_cm3": 7.46, "volume_Å3_per_atom": 21.54, "magnetic_order": "none", "formation_energy_with_spin_orbit_eV_per_atom": -2.002, "band_gap_with_spin_orbit_eV": 2.96, "least_direct_gap_with_spin_orbit_eV": 3.06, "dimensions_of_bonding": 3, "is_polar": false, "nearest_neighbours_Å": {"Pb–F": 2.36, "Tl–F": 2.83, "Pb–Br": 3.52}, "neighbours": {"Tl": "8 F at 2.83 Å [distorted TlF₈ cube]", "Pb": "4 F at 2.36 Å and 4 Br at 3.52 Å", "Br": "8 Pb at 3.52 Å", "F": "2 Pb at 2.36 Å (120° apart) and 2 Tl at 2.83 Å"}, "lowest_mixture_of_other_formulas": [{"formula": "PbF2", "space_group": "Fm-3m", "share_of_atoms": 0.75, "formation_energy_eV_per_atom": -2.557, "structure_is_from": "the Materials Project"}, {"formula": "TlBr", "space_group": "Cmcm", "share_of_atoms": 0.25, "formation_energy_eV_per_atom": -0.975, "structure_is_from": "the Materials Project"}], "energy_above_that_mixture_meV_per_atom": 48}, "structure": {"cell": {"a": 4.095, "c": 10.276}, "sites": [["Tl", "1a", 0, 0, 0], ["Pb", "2h", 0.5, 0.5, 0.3048], ["Br", "1b", 0, 0, 0.5], ["F", "4i", 0, 0.5, 0.1906]], "relaxed_in": "r²SCAN", "before_relaxation": {"source": "a calculated one from the Alexandria database", "space_group": "P4/mmm", "cell": {"a": 4.164, "c": 10.405}, "sites": [["Tl", "1a", 0, 0, 0], ["Pb", "2h", 0.5, 0.5, 0.3045], ["Br", "1b", 0, 0, 0.5], ["F", "4i", 0, 0.5, 0.1913]]}}, "notes_on_the_results": {"notes": ["Through its 8 F, Tl shares edges with 4 Tl and 8 Pb. Through its 4 Br and 4 F, Pb shares faces with 5 Pb, edges with 4 Tl and 4 Pb, and corners with 8 Pb.", "No moments survive from a start with parallel spins.", "The band gap is indirect, from R to Z. The least direct gap lies at Z."]}, "run_times": {"relaxation_and_ground_state": ["The learned potential PET-MAD, first guess at the structure, which DFT may not use (8 atoms): 14 s on 4 vCPUs (Intel Xeon).", "r²SCAN single point, 2 runs (8 atoms): 4 s (32 k-points) and 11 s (64 k-points, spin-polarised) on 4 vCPUs (Intel Xeon).", "r²SCAN relaxation, 2 runs (8 atoms): 9 s (64 k-points, 5 steps) and 11 s (256 k-points, 2 steps) on 4 vCPUs (Intel Xeon).", "r²SCAN single point with band energies, 2 runs (8 atoms, 64 k-points): 8 s (bands at 58 k-points) and 9 s (bands at 39 k-points) on 4 vCPUs (Intel Xeon).", "r²SCAN+SOC single point with band energies (8 atoms, 32 k-points, bands at 12 k-points): 9 s on 4 vCPUs (Intel Xeon).", "r²SCAN+SOC single point with band energies (8 atoms, 32 k-points, with a search for the band edges over many further k-points): 8 s on 16 vCPUs (Intel Xeon).", "Together these used 7.1 vCPU-minutes."]}}